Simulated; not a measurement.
{"title": "Diffusion of Mo through Ti₂AlN, by Al vacancies", "series": ["Guests in Ti₂AlN, on the Al site", "Mo in conducting nitrides, on a metal's site"], "method": "Plane-wave PAW DFT in our DFT code, in a neutral periodic cell of the ideal crystal, of fixed size, at 0 K, with no zero-point energy or spin–orbit coupling. The learned potential PET-OMat-S 1.0 proposed starting structures, and gives none of the values. r²SCAN relaxed them with quicker settings: a 2×2×2 k-mesh, a smearing of 0.2 eV, coarser grids, larger cores for a host's late metals, and plane waves that fade out around 390 eV. r²SCAN's energies are single points at those structures, on a 6×6×5 mesh (interpolated from a coarser one) with that cutoff at 510 eV and a search for lower electronic and magnetic states, and are extrapolated from a smearing of 0.1 eV to none. PBEsol, RPBE and optB86b-vdW gave single points on the coarse mesh, with spin only where r²SCAN has moments and with those structures stretched to each one's own lattice, and take r²SCAN's correction for the mesh. ", "search": "The potential found 11 forms and tried 35 paths between them. r²SCAN then made 11 relaxations, screened the saddles that could matter by single points, and made 3 climbing-image elastic bands, from bent starts. No saddle's vibrations were calculated. The search allows one vacancy, within 5.9 Å of the guest, and at most one host atom on a wrong site, so it leaves out clusters of vacancies. This is diffusion through the perfect lattice, while in a real film grain boundaries are often much faster.", "definitions": "The migration barrier is the highest saddle of the lowest path found on which the guest can travel without end, over the defect's lowest form. The pair has to travel as a whole, so the vacancy must also get round the guest, or leave it and come back. A binding energy is positive where the two attract. The activation energies are the highest saddle over the lone guest on its site, with and without the cost of making the vacancy, and hold at low temperature while few guests are paired. But where a vacancy costs less than the binding energy, most guests on these sites are paired in equilibrium, so the one with equilibrium vacancies counts from the pair, and equals the migration barrier. Clusters aren't allowed for. A guest that prefers another sort of site has to pay that difference too. A removed host atom joins its own pure element (hexagonal close-packed Ti; face-centred cubic Al; N₂ gas), so energies for different sites aren't for one equilibrium. A relaxation volume is by how much the defect would swell the crystal at a fixed shape (which the bulk modulus also assumes), and directions are on the conventional cell's three axes.", "known_errors": "Against measurements, the main method's activation energies with equilibrium vacancies, taken at a pure element's chemical potential or midway between the two and not at these records' narrower limits, were 51% off on average (2.25 eV, and at worst 101% too high, for Mo in MoSi₂) for 10 cases in TiC, ZrC, NbC, NiAl, MoSi₂, TiSi₂, CoSi₂ and TiN, and 9 were too high. That misses our mark for the values. The other functionals erred alike. The cell's size and the search's limits explain a part. The rest, which wasn't tested, is probably that real samples are off stoichiometry, and diffuse by clusters of defects or along boundaries. So diffusion in a real film may be many decades faster. The barrier wasn't checked apart from the other terms. In tests, a final mesh 1.6 times as dense moved 9 barriers by 0.01 eV on average (0.4% of their size, and 0.03 eV at most), and 21 vacancies' formation energies by 0.03 eV on average (1.4% of their size, and 0.13 eV at most). Cells of twice the size moved 14 barriers by 0.09 eV on average (3.0% of their size, and 0.39 eV at most), and 12 vacancies' formation energies by 0.07 eV on average (2.3% of their size, and 0.29 eV at most). VASP in our DFT code's place moved 7 barriers by 0.01 eV on average (0.3% of their size, and 0.02 eV at most), and 4 vacancies' formation energies by 0.01 eV on average (0.3% of their size, and 0.02 eV at most). The search can miss a lower path or form. Of 53 routes that a test searched again, twice as hard and with other potentials, 4 ended with a saddle or a resting form over 0.1 eV lower, and 2 with one that much higher, by up to 23% of the barrier. Binding energies are less sure in proportion. The denser mesh moved 7 of them by 0.03 eV on average (9% of their size, and 0.06 eV at most), and the larger cells moved 10 by 0.04 eV (10%, and 0.14 eV at most).", "host": {"name": "Ti₂AlN", "structure": "layered MAX phase", "space_group": "P6_3/mmc (194)", "r²SCAN lattice constants, Å": [2.977, 2.977, 13.621], "r²SCAN bulk modulus, GPa": 167, "supercell": "128 sites, at least 11.91 Å from their images", "formation energy, eV per atom": {"r²SCAN": -1.3, "PBEsol": -1.29, "RPBE": -1.07, "optB86b-vdW": -1.28}, "r²SCAN mean Bader charges, e": {"Ti": 1.36, "Al": -0.84, "N": -1.88}}, "values": {"migration barrier, eV": {"r²SCAN": 1.08, "PBEsol": 0.9, "RPBE": 0.88, "optB86b-vdW": 0.86}, "vacancy's formation energy, eV": {"against pure Al": {"r²SCAN": 3.28, "PBEsol": 3.17, "RPBE": 2.95, "optB86b-vdW": 3.13}}, "activation energy with equilibrium vacancies, eV": {"against pure Al": {"r²SCAN": 4.3, "PBEsol": 4.05, "RPBE": 3.81, "optB86b-vdW": 3.98}}, "binding energy of the lowest pair, eV": {"r²SCAN": 0.05, "PBEsol": 0.01, "RPBE": 0.02, "optB86b-vdW": 0.01}, "activation energy at a fixed concentration of vacancies, eV": {"r²SCAN": 1.03, "PBEsol": 0.88, "RPBE": 0.86, "optB86b-vdW": 0.85}, "r²SCAN binding energy of a pair 5.16 Å apart, eV": 0.05, "the path's highest hop that moves the guest": {"in which": "the guest moves 3.08 Å", "its top over the lowest pair, eV": {"r²SCAN": 1.08, "PBEsol": 0.9, "RPBE": 0.88, "optB86b-vdW": 0.86}}, "directions": "That barrier is for travel within the (0 0 1) plane or any equivalent. No way in all three dimensions was established. A vacancy that goes further than 5.9 Å from the guest wasn't tried, and might open more directions at that barrier.", "agreement": "r²SCAN, PBEsol, RPBE and optB86b-vdW put the migration barrier from 0.86 to 1.08 eV, a spread of 20% of r²SCAN's value."}, "rates": {"about": "Each is log₁₀ of a rate in s⁻¹, as ν exp(−E/kT) with that functional's energy. ν is 2.3 THz, the frequency in a sine-shaped well of the limiting hop's r²SCAN height, length and mass. That leaves out the entropy and the number of equivalent hops, which can add two or more decades, and an error of 0.1 eV is 0.75 decades at 400 °C.", "one pair's passages over the highest saddle": {"100 °C": {"r²SCAN": -2.2, "PBEsol": 0.3, "RPBE": 0.5, "optB86b-vdW": 0.7}, "400 °C": {"r²SCAN": 4.3, "PBEsol": 5.7, "RPBE": 5.8, "optB86b-vdW": 5.9}, "800 °C": {"r²SCAN": 7.3, "PBEsol": 8.2, "RPBE": 8.2, "optB86b-vdW": 8.3}}}, "the lowest form, in r²SCAN": {"form": "The guest is on a site of Al, 0.03 Å from its centre. Empty site: Al (5.2 Å from the guest).", "guest's nearest atoms' distances, Å": {"Ti": [2.8, 2.8, 2.8, 2.8, 2.82, 2.82], "Al": [2.92, 2.92, 2.93, 2.93, 2.97, 2.97]}, "guest's Bader charge, e": -1.64, "guest's Bader volume, Å³": 25.8, "guest's moment, μB": 0.02, "relaxation volume, Å³": -0.3, "atoms around the guest (x y z from it, Å)": "Ti 1.45 -0.86 2.24; Ti -0.02 1.69 2.24; Ti -0.02 1.69 -2.24; Ti 1.45 -0.86 -2.24; Ti -1.49 -0.86 2.23; Ti -1.49 -0.86 -2.23; Al 1.44 2.54 0.00; Al 2.92 -0.03 0.00; Al 1.46 -2.54 0.00; Al -1.47 2.53 0.00; Al -2.97 -0.05 0.00; Al -1.53 -2.54 0.00"}, "the highest saddle, in r²SCAN": {"on a hop in which": "the guest moves 3.08 Å", "guest's nearest atoms' distances, Å": {"Ti": [2.52, 2.52, 3.03, 3.03, 3.03, 3.03], "Al": [2.59, 2.75]}, "guest's Bader charge, e": -1.52, "guest's Bader volume, Å³": 29.4, "guest's moment, μB": 0.0, "relaxation volume, Å³": -1.1, "atoms around the guest (x y z from it, Å)": "Ti -0.95 0.55 2.26; Ti -0.95 0.55 -2.27; Al 2.24 -1.29 0.00; Al -2.38 1.37 0.00; Ti 0.56 -2.00 -2.21; Ti 0.57 -2.00 2.20; Ti 2.01 0.51 -2.21; Ti 2.01 0.51 2.21; N 0.55 -0.32 -3.44; N 0.55 -0.32 3.44"}, "path": {"about": "Energies here are r²SCAN's with the quicker settings, over form A, which is the lowest with the final ones. These hops can be repeated without end, and each round advances the guest by 2.58 Å along [1 2 0] on average.", "forms": {"A": {"energy, eV": 0.0, "form": "The guest is on a site of Al, 0.03 Å from its centre. Empty site: Al (5.2 Å from the guest)."}, "B": {"energy, eV": 0.06, "form": "The guest is on a site of Al, 0.06 Å from its centre. Empty site: Al (3.0 Å from the guest)."}}, "hops": [{"from": "A", "to": "B", "in which": "an atom of Al moves 2.93 Å", "top, eV": 0.92}, {"from": "B", "to": "B", "in which": "the guest moves 3.08 Å", "top, eV": 1.09}, {"from": "B", "to": "B", "in which": "an atom of Al moves 2.85 Å", "top, eV": 0.74}, {"from": "B", "to": "A", "in which": "an atom of Al moves 2.93 Å", "top, eV": 0.92}]}, "run_times": ["r²SCAN relaxation of the perfect supercell, in our DFT code (128 atoms): 70 s on 16 vCPUs (AMD EPYC).", "r²SCAN single points at the full cutoff, on the fine mesh with a search for lower electronic states, and on the coarse mesh, in our DFT code, 7 runs (127 to 128 atoms): 373 to 2,262 s each on 32 vCPUs (AMD EPYC, Intel Xeon).", "single points in PBEsol, RPBE, optB86b-vdW, in our DFT code, 4 runs (127 to 128 atoms): 147 to 1,922 s each on 8 vCPUs (AMD EPYC, Intel Xeon).", "relaxations of a reference crystal or molecule in each functional, in our DFT code, 10 runs (1 to 8 atoms): 6 to 39 s each on 8 vCPUs (AMD EPYC, Intel Xeon).", "a search for forms and paths with the learned potential PET-OMat-S 1.0, which only proposes structures (127 atoms): 682 s on 8 vCPUs (AMD EPYC).", "a stretch of the search for the lowest path, which is many r²SCAN relaxations and elastic bands, in our DFT code, 3 runs (127 atoms): 107 to 4,570 s each on 16 vCPUs (AMD EPYC, Intel Xeon).", "single points in HSE06, in our DFT code (127 atoms): 161 s on one H100.", "a search for single sites' forms with the learned potential PET-OMat-S 1.0, which only proposes structures, 2 runs (127 to 128 atoms): 96 to 326 s each on 4 vCPUs (AMD EPYC).", "r²SCAN relaxations of one site, in our DFT code, 2 runs (127 to 128 atoms): 142 to 326 s each on 8 vCPUs (AMD EPYC, Intel Xeon)."]}